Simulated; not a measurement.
{"formula": "VMnRh6", "space_group": "P4/mmm", "property": "altermagnetism and spin splitting", "method": {"name": "r²SCAN", "program": "dft", "known_error": "Its classing of a given order agreed with a second analysis for all 137 antiferromagnets in our tests, so it is as sure as the calculated order and structure."}, "notes": ["In the calculated order, spins are parallel out to 5.36 Å, and opposed in 1/3 of the Mn–Mn pairs at 7.58 Å and in half at 8.47 Å. The real crystal's pattern can be another.", "The remaining notes are on the crystal's structure and ground state.", "r²SCAN can give a metal moments that are too large, or that the real one lacks, and can choose the wrong order."], "caution": "The crystal's structure or ground state is in some doubt; see the notes after the results.", "structure": {"cell": {"a": 3.787, "c": 7.579}, "sites": [["V", "1a", 0, 0, 0], ["Mn", "1b", 0, 0, 0.5], ["Rh", "1c", 0.5, 0.5, 0], ["Rh", "1d", 0.5, 0.5, 0.5], ["Rh", "4i", 0, 0.5, 0.2433]], "relaxed_in": "r²SCAN", "starting_structure": "a calculated one from the Alexandria database"}, "values": {"is_altermagnet": false, "largest_spin_moment_within_a_sphere_μB": 3.78}, "ground_state": {"method": "r²SCAN", "program": "dft", "energy_above_hull_meV_per_atom": 0, "magnetic_order": "antiferromagnetic", "kind_of_order_is_decided_in_this_method": false}, "notes_on_the_results": {"notes": ["It isn't an altermagnet, since a translation takes one spin's atoms to the other's, which makes the two spins' bands the same at every k-point. None of the orders that were searched is one.", "The remaining notes are on the crystal's structure and ground state.", "The magnetic order is undecided, since the lowest states are too close to rank with confidence."]}}